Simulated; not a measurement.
{"formula": "Zr2CoH5", "space_group": "P4/ncc", "property": "plasma frequency and Fermi velocity", "method": {"name": "r²SCAN", "program": "The DFT code and BoltzTraP2 26.3.1", "known_error": "In our tests on 28 metals, its plasma frequencies missed the measured ones by 13% in the median and were mostly too high, most of all in the magnets Fe and FeSn, at 1.7 and 2.6 times the measured."}, "notes": ["BoltzTraP2 interpolated the bands from 90 irreducible k-points. The sums over the Fermi surface are at 300 K, without spin–orbit coupling. The plasma frequency is Drude's, unscreened. All electrons are taken to have one mean free path λ, which isn't calculated. Correlations that make electrons heavier are left out.", "These are the figures of the magnetic order that is given, and can change much with that order.", "The remaining notes are on the crystal's structure and ground state.", "r²SCAN can give a metal moments that are too large, or that the real one lacks, and can choose the wrong order."], "values": {"plasma_frequency_eV": 2.8, "rms_fermi_velocity_1e5_m_per_s": 3.55, "resistivity_times_mean_free_path_1e-16_ohm_m2": 23.2, "lowest_plasma_frequency_eV": 2.64, "highest_plasma_frequency_eV": 3.1, "resistivity_times_mean_free_path_along_best_axis_1e-16_ohm_m2": 19.6, "resistivity_times_mean_free_path_along_worst_axis_1e-16_ohm_m2": 25.6, "spin_polarisation_of_current_percent": 2}, "structure": {"origin_choice": 2, "cell": {"a": 6.859, "c": 5.701}, "sites": [["Zr", "8f", 0.0885, 0.9115, 0.25], ["Co", "4c", 0.25, 0.25, 0.014], ["H", "4b", 0.75, 0.25, 0], ["H", "16g", 0.0347, 0.1641, 0.0699]], "relaxed_in": "r²SCAN", "starting_structure": "a measured one, of the deuterated compound, from the Crystallography Open Database"}, "ground_state": {"method": "r²SCAN", "program": "dft", "energy_above_hull_meV_per_atom": 43, "magnetic_order": "ferromagnetic"}, "notes_on_the_results": {"notes": ["The plasma frequency is 2.64 eV in the ab plane and 3.10 along c, with a root mean square of 2.80.", "The resistivity times λ is 25.6 × 10⁻¹⁶ Ω m² in the ab plane and 19.6 along c, with a harmonic mean of 23.2.", "The mean plasma frequency is 2.00 eV for the majority spin and 1.96 eV for the minority spin, which add in squares. In these sums the two spins have 0.09 and 0.11 states per eV and atom, with root-mean-square velocities of 3.77 and 3.36 × 10⁵ m/s. With one relaxation time, the current's spin polarisation is 2%, in favour of the majority spin."]}, "run_times": {"this_property": ["r²SCAN single point with band energies, 3 runs (32 atoms, 300 k-points, spin-polarised): from 21 s (bands at 39 k-points) to 56 s (bands at 320 k-points) on 16 vCPUs (AMD EPYC), summing to 1.9 min.", "BoltzTraP2, band interpolation and Boltzmann transport, 2 runs (32 atoms, 14 bands): 3 s (39 irreducible k-points) and 3 s (90 irreducible k-points) on 4 vCPUs (AMD EPYC).", "Together these used 31 vCPU-minutes."]}}